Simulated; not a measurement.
{"formula": "MgO", "space_group": "Pm-3m", "property": "orbital make-up of the electronic states", "method": {"name": "r²SCAN, with Löwdin's projections of the states", "program": "our DFT code", "known_error": "In our tests on 61 crystals, our DFT code and VASP agreed within 0.05 eV on a centre and 1 point on a share nine times in ten, but another choice of orbitals often changes a share by 10 to 60% of itself, and typically moves a centre by 0.1 eV, or by 0.3 for an early metal's d and 0.7 for a metal's p."}, "notes": ["Our DFT code projects the states on free atoms' orbitals, made orthogonal by Löwdin's method, and our own script averages over energy, so counts and shares are approximate.", "A shell's centre is the mean energy of the middle 80% of its filled states, over all its element's atoms, and its marks are the means around their 10% and 90% points. Its count includes its share of the bonds, so a formally empty shell has one too.", "What a shell has below the lowest energy that is counted, as in the 2s bands of N, O and F, is left out, so its count can be short.", "Energies are from the valence-band top, and states are counted down to −12 eV. A shell may have gaps between its marks, so its centre is a mean and needn't be a level. Weight in a distant band can pull a mark far out, and the centre too.", "The shares of the highest filled and the lowest empty state are means over any states that are degenerate with them. Those within 0.3 eV can differ, since a flatter band nearby can outweigh that state.", "The remaining notes are on the crystal's structure and ground state.", "The gap in r²SCAN is typically 20 to 30% too narrow, by our tests."], "caution": "Some of these results are doubtful; see the notes after them.", "structure": {"cell": {"a": 2.623}, "sites": [["Mg", "1a", 0, 0, 0], ["O", "1b", 0.5, 0.5, 0.5]], "relaxed_in": "r²SCAN", "starting_structure": "a calculated one from the Open Quantum Materials Database"}, "values": {"filled_shells": {"O 2p": {"electrons_per_atom": 5.5, "centre_eV": -2.82, "lower_mark_eV": -5.1, "upper_mark_eV": -0.7}}, "shares_within_0.3_eV_of_the_valence_band_top_percent": {"O 2p": 99, "the rest": 1}, "shares_within_0.3_eV_of_the_conduction_band_bottom_percent": {"O 2p": 4, "the rest": 96}, "shares_of_the_highest_filled_state_percent": {"O 2p": 99, "the rest": 1}, "shares_of_the_lowest_empty_state_percent": {"the rest": 100}}, "ground_state": {"method": "r²SCAN", "program": "our DFT code", "energy_above_hull_meV_per_atom": 810, "magnetic_order": "none"}, "notes_on_the_results": {"notes": ["The rest of the states lies in shells that aren't named, such as most elements' outer s, or in no orbital, as between the atoms. At the conduction-band bottom it is so large that the named shells are a poor description. Most metals' empty p shells aren't projected on, so their neighbours' counts and shares take in part of that weight.", "The remaining notes are on the crystal's structure and ground state.", "The crystal lies 810 meV per atom above another structure of this formula, a measured one (COD 9006768) in space group Fm-3m."]}, "run_times": {"this_property": ["Our DFT code, r²SCAN single point with density of states (2 atoms, 10×10×10 k-mesh, 21×21×21 k-mesh for the density of states): 3 s on 4 vCPUs (AMD EPYC)."]}}